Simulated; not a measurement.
{"formula": "ZrO2", "space_group": "P2_1/c", "property": "a dopant's or impurity's charge states, levels and formation energy", "of": {"defect": "interstitial Cu"}, "series": ["Guests between the atoms in ZrO2 (P2_1/c)", "Cu between the atoms in different crystals"], "results": {"r²SCAN": {"method": {"name": "r²SCAN supercell at one k-point, searched from several starting structures in PBEsol, corrected for its size, and set against HSE06's band edges, with the energies of the states that are stable or nearly so from a larger supercell of 144 atoms", "program": "VASP 6.6.1 for the supercells and the alignment of the band edges, and our DFT code for the host's permittivities, gap in HSE06 and competing phases, with our own scripts for the search, the relaxations and the size correction", "known_error": "As it's run here, against 10 measured levels of interstitials (all in Si or Ge), this method was 0.08 eV off on average, or 7% of the gap (18% at worst), where guessing mid-gap is 27% off. Any that it didn't find in the gap (2) count as at its edge. That passed our mark. The tests of the method as it's run here weren't blind: the calculation, and our rules for which values count, were refined after results on those cases had been seen, though nothing was fitted to them. Formation energies were checked only for 8 interstitial 3d metals in Si, and were 0.43 eV (16%) from measured ones on average, and mostly too low.", "formation_energies": "They are VASP's, all lowered by 0.04 eV, which is our DFT code's difference from it on single points at a charge of +1, each with its own elements. That is because VASP's PAW files here are lighter. At a charge of +3 the shifted energy still lies about 0.13 eV above our DFT code's."}, "values": {"host_band_gap_in_HSE06_eV": 5.21, "stable_charges": [3, 2, 1, -1], "further_charges_may_be_stable": true, "transition_levels": [{"charges": "+3/+2", "above_valence_band_eV": 1.11, "below_conduction_band_eV": 4.09}, {"charges": "+2/+1", "above_valence_band_eV": 2.37, "below_conduction_band_eV": 2.84}, {"charges": "+1/-1", "above_valence_band_eV": 4.5, "below_conduction_band_eV": 0.7}], "formation_energy_with_fermi_level_at_valence_band_top_eV": {"+3": -3.99, "+2": -2.88, "+1": -0.51, "0": 4.11, "-1": 8.5}, "formation_energy_with_fermi_level_in_mid_gap_eV": 2.09, "growth_for_these_energies": {"favours_the_defect": "most", "chemical_potentials_from_elements_at_0_K_eV": {"Cu": 0.0}, "in_equilibrium_with": ["elemental Cu"]}, "unpaired_electrons": {"+3": 0, "+2": 1, "+1": 0, "-1": 0}, "capture_of_a_carrier": {"charge_before": 2, "captures": "electron", "zero_phonon_line_eV": 2.84, "relaxation_energy_eV": 1.24, "mean_phonon_energy_meV": null, "huang_rhys_factor": null, "classical_barrier_to_nonradiative_capture_eV": null, "emission_peak_if_radiative_eV": 1.6, "emission_width_at_300_K_eV": null}}, "bader_charges": {"method": "Bader's partition of r²SCAN's density in our DFT code, on VASP's structures and spins, in units of e. They are usually much smaller than formal charges.", "by_the_cell's_charge": {"+3": {"guest": 1.2, "nearest_neighbours": [{"element": "O", "count": 4, "mean_charge": -1.18, "in_the_perfect_crystal": -1.32}]}, "+2": {"guest": 1.05, "nearest_neighbours": [{"element": "O", "count": 4, "mean_charge": -1.28, "in_the_perfect_crystal": -1.32}]}, "+1": {"guest": 0.66, "nearest_neighbours": [{"element": "O", "count": 3, "mean_charge": -1.32, "in_the_perfect_crystal": -1.33}]}, "−1": {"guest": 0.05, "nearest_neighbours": [{"element": "O", "count": 3, "mean_charge": -1.33, "in_the_perfect_crystal": -1.33}]}}}, "second_code": {"method": "Our DFT code repeated the stable states in r²SCAN as single points on VASP's structures and spins, with its own PAW files and its own energies of the elements. It then searched each for a lower electronic state, with the spin free and the atoms held. The structures, the band edges, any change in a larger supercell and any hydrogen-like estimate are taken from the first calculation, so those aren't checked.", "levels_above_valence_band": {"(+3/+2)": {"VASP_eV": 1.11, "dft_eV": 1.19, "difference_as_percent_of_the_gap": 1.3}, "(+2/+1)": {"VASP_eV": 2.37, "dft_eV": 2.43, "difference_as_percent_of_the_gap": 1.2}, "(+1/−1)": {"VASP_eV": 4.5, "dft_eV": 4.51, "difference_as_percent_of_the_gap": 0.2}}, "formation_energy_from_the_elements_in_mid_gap": {"VASP_eV": 2.14, "dft_eV": 2.09, "difference_as_percent": -2.0}, "search_by_charge": {"+3": "It found no state more than 0.05 eV lower.", "+2": "It found no state more than 0.05 eV lower.", "+1": "It found no state more than 0.05 eV lower.", "−1": "It found no state more than 0.05 eV lower."}}, "g0w0": {"method": "Our DFT code ran G₀W₀ from r²SCAN, without spin–orbit coupling, on the host's own cell, with a k-mesh of 3×3×3, and on the defect's closed shells, with the supercell's 72 sites and one k-point. A closed shell's quasiparticle gives the level with the atoms held, and our own code corrects that for the cell's size, taking its charge as a point. VASP's energy of the relaxation that follows is added where an electron leaves, and subtracted where one arrives. A level that takes several electrons at once is the mean of its steps. These levels weren't converged in the cell's size or checked against measurements, and a d or f level can depend strongly on the functional from which G₀W₀ starts.", "host's_gap_eV": 5.5, "levels": {"(+3/+2)": {"r²SCAN's_level_as_percent_of_HSE06's_gap": 21, "G₀W₀'s_level_above_its_valence_band_eV": 0.93, "as_percent_of_its_gap": 17, "steps": [{"from_charge": 3, "to_charge": 2, "G₀W₀'s_level_with_the_atoms_held_eV": 1.74, "r²SCAN's_relaxation_energy_eV": 0.82, "change_in_a_larger_supercell_eV": 0.01}]}, "(+2/+1)": {"r²SCAN's_level_as_percent_of_HSE06's_gap": 45, "G₀W₀'s_level_above_its_valence_band_eV": 2.42, "as_percent_of_its_gap": 44, "steps": [{"from_charge": 1, "to_charge": 2, "G₀W₀'s_level_with_the_atoms_held_eV": 0.75, "r²SCAN's_relaxation_energy_eV": 1.65, "change_in_a_larger_supercell_eV": 0.01}]}, "(+1/−1)": {"r²SCAN's_level_as_percent_of_HSE06's_gap": 86, "no_value_in_G₀W₀": "Some of the charge went to a band."}}}}, "HSE06": {"method": {"name": "HSE06 supercell at one k-point, with the atoms relaxed from where r²SCAN left them after a search in PBEsol, and corrected for its size, with r²SCAN's changes of energy in a larger supercell of 144 atoms", "program": "Our DFT code, after the semilocal runs in VASP 6.6.1, with our own scripts for the search, the relaxations and the size correction", "known_error": "As it's run here, against 9 measured levels of interstitials (all in Si or Ge), this method was 0.13 eV off on average, or 12% of the gap (28% at worst), where guessing mid-gap is 26% off. Any that it didn't find in the gap (2) count as at its edge. That missed our pass mark, since it lacked over a fifth of the levels. It gave no value for 1 more. The tests of the method as it's run here weren't blind: the calculation, and our rules for which values count, were refined after results on those cases had been seen, though nothing was fitted to them."}, "values": {"host_band_gap_eV": 5.29, "stable_charges": [3, 2, 1, -1], "further_charges_may_be_stable": true, "transition_levels": [{"charges": "+3/+2", "above_valence_band_eV": 0.83, "below_conduction_band_eV": 4.46}, {"charges": "+2/+1", "above_valence_band_eV": 2.49, "below_conduction_band_eV": 2.8}, {"charges": "+1/-1", "above_valence_band_eV": 4.64, "below_conduction_band_eV": 0.65}], "capture_of_a_carrier": {"charge_before": 2, "captures": "electron", "zero_phonon_line_eV": 2.8, "relaxation_energy_eV": 1.45, "mean_phonon_energy_meV": null, "huang_rhys_factor": null, "classical_barrier_to_nonradiative_capture_eV": null, "emission_peak_if_radiative_eV": 1.34, "emission_width_at_300_K_eV": null}}}, "DD-RSH-CAM": {"method": {"name": "DD-RSH-CAM supercell at one k-point, with the atoms relaxed from where r²SCAN left them after a search in PBEsol, and corrected for its size, with r²SCAN's changes of energy in a larger supercell of 144 atoms", "program": "Our DFT code, after the semilocal runs in VASP 6.6.1, with our own scripts for the search, the relaxations and the size correction", "known_error": "As it's run here, against 9 measured levels of interstitials (all in Si or Ge), this method was 0.23 eV off on average, or 20% of the gap (54% at worst), and mostly too high, where guessing mid-gap is 26% off. Any that it didn't find in the gap (2) count as at its edge. That missed our pass mark, since it lacked over a fifth of the levels. It gave no value for 1 more. The tests of the method as it's run here weren't blind: the calculation, and our rules for which values count, were refined after results on those cases had been seen, though nothing was fitted to them."}, "values": {"host_band_gap_eV": 6.33, "stable_charges": [3, 2, 1, -1], "further_charges_may_be_stable": true, "transition_levels": [{"charges": "+3/+2", "above_valence_band_eV": 0.73, "below_conduction_band_eV": 5.6}, {"charges": "+2/+1", "above_valence_band_eV": 3.89, "below_conduction_band_eV": 2.44}, {"charges": "+1/-1", "above_valence_band_eV": 5.4, "below_conduction_band_eV": 0.92}], "capture_of_a_carrier": {"charge_before": 1, "captures": "hole", "zero_phonon_line_eV": 3.89, "relaxation_energy_eV": 1.95, "mean_phonon_energy_meV": 47, "huang_rhys_factor": null, "classical_barrier_to_nonradiative_capture_eV": 0.48, "emission_peak_if_radiative_eV": 1.94, "emission_width_at_300_K_eV": 0.84}}}}, "agreement": "The functionals r²SCAN, HSE06 and DD-RSH-CAM agree that this defect can turn positive (a donor level) or negative (an acceptor level), and that it is stable at a charge of +3, +2, +1 and −1. A level counts here however deep it is, and needn't dope the crystal. Further charges may be stable in each. Of the levels that can be compared, (+2/+1) differs most: r²SCAN, HSE06 and DD-RSH-CAM put it 45%, 47% and 61% of the way up their gaps, and differ by 16% of the gap. These results aren't independent: the hybrids start from r²SCAN's structures and spins, or from each other's, and try no other charge, and r²SCAN takes HSE06's band edges.", "formation_energy_from_the_elements_in_mid_gap": {"about": "The guest comes from its element at 0 K, and any atom that it replaces returns to its own, so no compound limits their chemical potentials. The Fermi level is in the middle of HSE06's gap, and each method has its own lowest charge there. The elements have r²SCAN's structures and magnetic orders in each method, but for weak moments and moves worth under 0.05 eV, and any change that r²SCAN found in a larger supercell is added in each. Unless it's noted otherwise, the r²SCAN and rev-vdW-DF2 values are VASP's, shifted by our DFT code's difference from it on single points in r²SCAN. The HSE06 value comes from the same code and supercells as its levels, with no dispersion forces. The rev-vdW-DF2 value comes from single points in VASP on r²SCAN's structures and spins, at each charge within 0.5 eV of the lowest in r²SCAN. HSE06's and rev-vdW-DF2's formation energies haven't been checked against measurements.", "r²SCAN": {"program": "VASP, shifted towards our DFT code", "charge": 1, "energy_eV": 2.09}, "HSE06": {"program": "our DFT code", "charge": 1, "energy_eV": 2.02, "by_charge_with_fermi_level_at_valence_band_top_eV": {"+3": -3.94, "+2": -3.12, "+1": -0.62, "−1": 8.65}}, "rev-vdW-DF2": {"program": "VASP, shifted towards our DFT code", "charge": 1, "energy_eV": 2.08}, "agreement": {"on_the_sign": "they agree", "spread_eV": 0.07, "spread_as_percent_of_the_mean_size": 3}}, "explaining_quantities": {"about": "These are for the first supercell, and the charges that came out stable, except those whose energy is only an estimate. Each functional relaxes from the last one's structure, and stops once it's predicted to gain under 8 meV more (16 in r²SCAN, after its first step), so distances may be a few hundredths of an Å off its own minimum, or still the last one's. One k-point can split bonds that should be equal, by as much as 6% for a soft centre in a narrow gap, and so a splitting of that size doesn't show a real distortion. A guest's move off its site may be false too. Orbitals are Kohn–Sham ones at the supercell's one k-point, which misses the band edges, and count from that functional's own valence-band top with no correction for the cell's charge, so they aren't transition levels. The nearest atoms needn't all be bonded.", "host_band_edges_on_r²SCAN's_structure_with_the_mean_potentials_aligned": {"r²SCAN": {"valence_band_top_eV": 0.0, "conduction_band_bottom_eV": 4.15}, "HSE06": {"valence_band_top_eV": -0.7, "conduction_band_bottom_eV": 4.51}}, "host_static_permittivity_in_r²SCAN_principal_values": [16.5, 21.0, 22.8], "r²SCAN": {"moments_and_shares": "within VASP's atomic spheres", "by_charge": {"+3": {"no_atom_moved_in_this_functional": true, "nearest_atoms_Å": {"O": [1.84, 1.84, 1.84, 1.84]}, "largest_move_of_a_host_atom_Å": 0.32, "the_cell's_moment_μB": 0, "highest_filled_orbital": {"eV": -0.14, "percent_on_the_guest": 1}, "lowest_empty_orbital": {"eV": 0.99, "percent_on_the_guest": 45}}, "+2": {"no_atom_moved_in_this_functional": true, "nearest_atoms_Å": {"O": [1.92, 1.93, 1.93, 1.93]}, "largest_move_of_a_host_atom_Å": 0.28, "the_cell's_moment_μB": 1, "moment_on_the_guest_μB": 0.55, "highest_filled_orbital": {"eV": 0.55, "percent_on_the_guest": 40}, "lowest_empty_orbital": {"eV": 2.13, "percent_on_the_guest": 61}}, "+1": {"no_atom_moved_in_this_functional": true, "nearest_atoms_Å": {"O": [1.89, 1.95, 1.97, 2.38]}, "largest_move_of_a_host_atom_Å": 0.15, "the_cell's_moment_μB": 0, "highest_filled_orbital": {"eV": 0.99, "percent_on_the_guest": 65}, "lowest_empty_orbital": {"eV": 4.26, "percent_on_the_guest": 4}}, "-1": {"nearest_atoms_Å": {"O": [1.95, 2.0, 2.33, 2.41]}, "largest_move_of_a_host_atom_Å": 0.42, "the_cell's_moment_μB": 0, "highest_filled_orbital": {"eV": 3.09, "percent_on_the_guest": 26}, "lowest_empty_orbital": {"eV": 4.33, "percent_on_the_guest": 0}}}}, "HSE06": {"moments_and_shares": "Hirshfeld's and Voronoi's, in our DFT code", "by_charge": {"+3": {"nearest_atoms_Å": {"O": [1.8, 1.8, 1.81, 1.81]}, "largest_move_of_a_host_atom_Å": 0.34, "the_cell's_moment_μB": 0, "highest_filled_orbital": {"eV": -0.16, "percent_on_the_guest": 0}, "lowest_empty_orbital": {"eV": 2.5, "percent_on_the_guest": 42}}, "+2": {"nearest_atoms_Å": {"O": [1.9, 1.9, 1.92, 1.92]}, "largest_move_of_a_host_atom_Å": 0.29, "the_cell's_moment_μB": 1, "moment_on_the_guest_μB": 0.65, "highest_filled_orbital": {"eV": 0.28, "percent_on_the_guest": 22}, "lowest_empty_orbital": {"eV": 4.08, "percent_on_the_guest": 60}}, "+1": {"nearest_atoms_Å": {"O": [1.9, 1.96, 1.97, 2.37]}, "largest_move_of_a_host_atom_Å": 0.15, "the_cell's_moment_μB": 0, "highest_filled_orbital": {"eV": 0.92, "percent_on_the_guest": 54}, "lowest_empty_orbital": {"eV": 5.41, "percent_on_the_guest": 3}}, "-1": {"nearest_atoms_Å": {"O": [1.95, 2.0, 2.35, 2.41]}, "largest_move_of_a_host_atom_Å": 0.42, "the_cell's_moment_μB": 0, "highest_filled_orbital": {"eV": 3.59, "percent_on_the_guest": 25}, "lowest_empty_orbital": {"eV": 5.46, "percent_on_the_guest": 0}}}}, "DD-RSH-CAM": {"moments_and_shares": "Hirshfeld's and Voronoi's, in our DFT code", "by_charge": {"+3": {"nearest_atoms_Å": {"O": [1.78, 1.78, 1.8, 1.8]}, "largest_move_of_a_host_atom_Å": 0.34, "the_cell's_moment_μB": 0, "highest_filled_orbital": {"eV": -0.15, "percent_on_the_guest": 0}, "lowest_empty_orbital": {"eV": 4.09, "percent_on_the_guest": 46}}, "+2": {"nearest_atoms_Å": {"O": [1.88, 1.88, 1.93, 1.93]}, "largest_move_of_a_host_atom_Å": 0.3, "the_cell's_moment_μB": 1, "moment_on_the_guest_μB": 0.79, "highest_filled_orbital": {"eV": -0.03, "percent_on_the_guest": 5}, "lowest_empty_orbital": {"eV": 6.35, "percent_on_the_guest": 5}}, "+1": {"nearest_atoms_Å": {"O": [1.93, 1.97, 2.0, 2.37]}, "largest_move_of_a_host_atom_Å": 0.15, "the_cell's_moment_μB": 0, "highest_filled_orbital": {"eV": 0.65, "percent_on_the_guest": 45}, "lowest_empty_orbital": {"eV": 6.44, "percent_on_the_guest": 3}}, "-1": {"nearest_atoms_Å": {"O": [1.95, 2.02, 2.34, 2.38]}, "largest_move_of_a_host_atom_Å": 0.37, "the_cell's_moment_μB": 0, "highest_filled_orbital": {"eV": 4.07, "percent_on_the_guest": 24}, "lowest_empty_orbital": {"eV": 6.5, "percent_on_the_guest": 0}}}}}, "structure": {"host": {"relaxed_in": "r²SCAN", "relaxed_by": "our DFT code", "cell": {"a": 5.153, "b": 5.225, "c": 5.33, "beta": 99.41}, "sites": [["Zr", "4e", 0.2239, 0.0421, 0.2903], ["O", "4e", 0.0504, 0.7427, 0.5221], ["O", "4e", 0.4311, 0.167, 0.6554]], "starting_structure": "a measured one from the Crystallography Open Database"}, "defect_in_r²SCAN": {"supercell_vectors_Å": [[6.014, -5.225, -5.27], [6.014, 5.225, -5.27], [3.43, 0.0, 10.51]], "the_16_nearest_atoms_from_the_guest_by_charge_Å": {"+3": [["O", -0.01, 0.81, -1.65], ["O", 0.01, -0.81, 1.65], ["O", 0.47, -1.59, -0.8], ["O", -0.47, 1.59, 0.8], ["Zr", -1.96, 0.21, 1.68], ["Zr", 1.96, -0.2, -1.68], ["O", -2.35, -1.24, 0.14], ["O", 2.36, 1.25, -0.14], ["Zr", 1.33, -2.47, 1.12], ["Zr", -1.33, 2.48, -1.11], ["O", -2.85, 1.29, -0.06], ["O", 2.85, -1.29, 0.06], ["Zr", -1.32, -2.84, -1.11], ["Zr", 1.32, 2.84, 1.11], ["O", -1.89, -1.33, -2.5], ["O", 1.89, 1.34, 2.5]], "+2": [["O", 0.01, -0.84, 1.73], ["O", -0.02, 0.83, -1.74], ["O", -0.51, 1.66, 0.83], ["O", 0.5, -1.66, -0.83], ["Zr", 1.9, -0.22, -1.68], ["Zr", -1.92, 0.2, 1.67], ["O", 2.34, 1.24, -0.14], ["O", -2.35, -1.25, 0.14], ["Zr", 1.3, -2.45, 1.11], ["Zr", -1.31, 2.44, -1.11], ["O", 2.85, -1.29, 0.06], ["O", -2.86, 1.27, -0.07], ["Zr", 1.27, 2.83, 1.11], ["Zr", -1.29, -2.84, -1.12], ["O", 1.88, 1.33, 2.5], ["O", -1.9, -1.34, -2.51]], "+1": [["O", -0.76, -1.31, 1.12], ["O", 1.55, 0.86, -0.81], ["O", -1.31, 1.47, 0.2], ["O", 1.15, 1.01, 1.82], ["Zr", 1.0, -0.63, -2.34], ["O", -0.21, -2.12, -1.55], ["O", -0.77, 0.5, -2.49], ["Zr", 0.52, 2.59, 0.45], ["Zr", -2.54, -0.16, 0.88], ["O", 2.16, -1.67, -0.64], ["Zr", 0.56, -2.79, 0.37], ["Zr", 2.77, -0.17, 0.83], ["O", 1.63, -1.69, 2.03], ["Zr", 0.08, -0.59, 3.07], ["O", -1.67, 0.47, 2.75], ["Zr", -1.98, 2.04, -1.81]], "-1": [["O", 1.22, 1.52, -0.02], ["O", 0.89, -1.35, -1.17], ["O", -1.16, 1.15, -1.67], ["O", -1.81, 1.19, 1.04], ["Zr", -1.03, -0.43, 2.33], ["Zr", -0.58, -2.54, -0.16], ["Zr", 2.5, -0.05, -0.76], ["Zr", -0.6, 2.68, -0.23], ["O", 0.13, -2.11, 1.8], ["Zr", -2.73, -0.03, -0.61], ["O", 0.74, 0.66, 2.65], ["O", -2.38, -1.56, 0.83], ["O", -1.67, -1.54, -1.91], ["Zr", -0.12, -0.46, -2.93], ["O", 1.62, 0.61, -2.59], ["O", 3.04, -1.51, 0.72]]}}}, "notes": {"on all the methods": ["Charges from +3 to −1 were calculated, in a supercell of 72 atoms whose images lie 9.6 Å apart. There, at one mean-value k-point, away from Γ, VASP relaxed 61 defect structures with PBEsol, and then, with r²SCAN, the best at each charge that the defect held. A relaxation stops, often at its first step in the second functional, once it is predicted to gain under 4 meV more in the first or 8 meV in the second (16 after its first step), and that gain is counted. One that runs out of steps may have up to 50 meV left. The size correction (after Kumagai and Oba) uses a static permittivity of 17 to 23 by axis. Of the structures in PBEsol, 28 began from random places, at charges of +3, +2, +1, 0 and −1. Where PBEsol left other forms near the best there, the lowest few were relaxed in r²SCAN too. Last, eight in PBEsol began from the best structure of a nearby charge. That stage found no clearly lower state that is counted.", "No charge more positive than +3 was calculated, though it may reach one, so a level may be missing, and the formation energy too high.", "Only its likeliest places and some random ones were calculated, so a lower one may have been missed.", "A guest that takes a host atom's site, and leaves that atom between the others, can count as this defect too, but the search often misses such forms. The values aren't compared with those of the two as separate defects, which may cost less.", "Only the nearest neighbours are listed, so longer bonds may be left out.", "Every value leaves out spin–orbit coupling, which in r²SCAN hardly changes the host's gap.", "The host was relaxed with its symmetry kept. On a coarser k-mesh that both codes took, VASP's gap with the supercell's PAW files differs from our DFT code's in HSE06 by +0.003 eV (+0.1%), and in DD-RSH-CAM by +0.014 eV (+0.2%).", "DD-RSH-CAM's share of exact exchange comes from the electronic permittivity in r²SCAN, and wasn't made self-consistent. Fitted to the screening in the random-phase approximation on r²SCAN's bands, its inverse range is 1.47 Å⁻¹.", "The search can still miss a lower structure. In 91 settled defects of a random sample, twelve further random starting structures at each charge that they held lowered the least energy at some Fermi level by over 0.1 eV in 11, in r²SCAN's first supercell. The median of those falls was 0.4 eV (17% of the gap), and the largest 1.9 eV. Counting unstable charges too, 27 of 424 states fell by over 0.1 eV. This record's values include no such further random structures.", "To scale any error here, 0.1 eV is 1.9% of this crystal's gap in HSE06. The tests and other runs of ours that the methods' notes cite mostly used earlier builds of the programs."], "on r²SCAN": ["Aligned by the mean electrostatic potential, HSE06's valence-band top lies 0.70 eV below r²SCAN's, and its conduction-band bottom 0.36 eV above r²SCAN's, whose gap is 4.15 eV with the supercell's settings. Unless it is said below, a deep level stays put while those edges move, so its depth changes by that edge's shift.", "With r²SCAN, VASP also relaxed the states that are stable or nearly so in a larger supercell, of 144 atoms whose images lie 12.5 Å apart, and corrected them likewise. That changed their energies by −0.03 eV at +3, −0.03 eV at +2, −0.02 eV at +1, −0.01 eV at 0 and +0.04 eV at −1. The results include those changes, while the structures and the relaxation that follows a capture are the first cell's. Any other charge takes the change of the nearest one that was repeated. Counting from the valence-band top, the first cell alone gave (+3/+2) at 1.11 eV; (+2/+1) at 2.35 eV; (+1/−1) at 4.48 eV.", "The level (+1/−1) takes more than one electron at once (negative U), and there the charge 0 lies 0.11 eV higher.", "At a charge of +1, it has 3 O at 1.89 to 1.97 Å. At a charge of +2, with one unpaired electron and 55% of the atoms' spin on one Cu, it has 4 O at 1.92 Å. At a charge of +3, it has 4 O at 1.84 Å. At a charge of −1, it has 3 O at 1.95 to 2.33 Å.", "At a charge of +2 the defect can capture an electron from the conduction-band bottom, which frees 2.84 eV. The atoms then move, by 9.1 amu^½ Å in mass-weighted distance, and give 1.24 eV to phonons, so the emission peaks at 1.60 eV. Of that relaxation, 0.31 eV is the correction for the cell's size, mostly for the ions' polarisation beyond it. The motion and its forces are only those within the cell. Any error in HSE06's gap passes into these energies. So this capture's relaxation probably includes a step from one well to another, which one pair of parabolas doesn't describe, and no phonon energy, Huang–Rhys factor, barrier or width is given. This isn't the light of a transition within Cu's own d or f shells, which wasn't calculated. In our tests of an earlier version of this method in GaN, emission peaks were 0.15 to 0.9 eV too low, or 4 to 26% of its gap.", "Where Cu has a partly filled d or f shell, its levels are less sure, since r²SCAN misplaces such a shell.", "With the Fermi level less than 1.44 eV above the valence-band top its energy is below zero, so it would form until it had pushed the Fermi level back.", "HSE06 often makes so wide a gap too narrow, by a few tenths of an eV or, in the widest, by over 2 eV, so levels may lie further from one edge or both than is given, and one just inside the true gap may be missed. The edges' error also passes into the formation energies of charged states, and of those with a shallow or localised carrier.", "The chemical potentials rest on energies at 0 K in r²SCAN, by our DFT code, of the elements, the host and any competing phases, each relaxed within its symmetry and searched for lower magnetic states in small cells. Those phases were picked from lists of known and predicted crystals by earlier calculations and learned potentials' estimates, so one may have been missed. Unmeasured cells that seem to be only the host with a little of the guest weren't counted."], "on HSE06": ["Our DFT code then relaxed the perfect cell and five of the defect's structures in HSE06, on the same lattice. The perfect cell's atoms moved by up to 0.01 Å, which gained 0.04 eV, and the defect's structures were given the same moves beforehand. The valence-band top and the gap of 5.29 eV are HSE06's by our DFT code for the crystal's own cell, whose atoms were relaxed likewise, but on a k-mesh and with its symmetry kept. That widened the gap by 0.08 eV.", "At each structure's end our DFT code searched for a lower electronic state, with the net spin free. The atoms were held in that search, so it can miss a state that is lower only once they have moved. For the states that count it found none more than 0.03 eV lower.", "With r²SCAN, VASP also relaxed the states that are stable or nearly so in a larger supercell, of 144 atoms whose images lie 12.5 Å apart, and corrected them likewise. That changed their energies by −0.03 eV at +3, −0.03 eV at +2, −0.02 eV at +1, −0.01 eV at 0 and +0.04 eV at −1. HSE06 wasn't run in that cell, and its energies at those charges are given the same changes. Any other charge takes the change of the nearest one that was repeated.", "As the Fermi level rises through the gap, the defect's charge goes from +3 to +2, then +1, then −1. (+3/+2) lies 0.83 eV above the valence-band top and 4.46 eV below the conduction-band bottom. (+2/+1) lies 2.49 eV above the valence-band top and 2.80 eV below the conduction-band bottom. (+1/−1) lies 4.64 eV above the valence-band top and 0.65 eV below the conduction-band bottom. It takes more than one electron at once (negative U), and there the charge 0 lies 0.13 eV higher.", "Counting from the valence-band top, the study from r²SCAN's energies, in HSE06's gap of 5.21 eV on r²SCAN's structure, has (+3/+2) at 1.12 eV; (+2/+1) at 2.37 eV; (+1/−1) at 4.50 eV.", "At a charge of +1, it has 3 O at 1.90 to 1.97 Å. At a charge of +2, with one unpaired electron and 63% of the atoms' spin on one Cu, it has 4 O at 1.91 Å. At a charge of +3, it has 4 O at 1.81 Å. At a charge of −1, it has 3 O at 1.95 to 2.35 Å.", "The defect's own relaxation in HSE06 gained 0.06 eV at +3, 0.02 eV at +2, 0.01 eV at +1, 0.01 eV at 0 and 0.01 eV at −1.", "At a charge of +2 the defect can capture an electron from the conduction-band bottom, which frees 2.80 eV. The atoms then move, by 9.1 amu^½ Å in mass-weighted distance, and give 1.45 eV to phonons, so the emission peaks at 1.34 eV. Of that relaxation, 0.33 eV is the correction for the cell's size, mostly for the ions' polarisation beyond it. The motion and its forces are only those within the cell. Any error in HSE06's gap passes into these energies. So this capture's relaxation probably includes a step from one well to another, which one pair of parabolas doesn't describe, and no phonon energy, Huang–Rhys factor, barrier or width is given. This isn't the light of a transition within Cu's own d or f shells, which wasn't calculated. This hybrid's light, as it's calculated here, wasn't checked against measurement.", "Where Cu has a partly filled d or f shell, its levels are less sure, since its starting structures and spins come from semilocal functionals, and a hybrid too can misplace such a shell.", "HSE06 often makes so wide a gap too narrow, by a few tenths of an eV or, in the widest, by over 2 eV, so levels may lie further from one edge or both than is given, and one just inside the true gap may be missed."], "on DD-RSH-CAM": ["Our DFT code then relaxed the perfect cell and five of the defect's structures in DD-RSH-CAM, on the same lattice. The perfect cell's atoms moved by up to 0.06 Å, which gained 0.17 eV, and the defect's structures were given the same moves beforehand. The valence-band top and the gap of 6.33 eV are DD-RSH-CAM's by our DFT code for the crystal's own cell, whose atoms were relaxed likewise, but on a k-mesh and with its symmetry kept. That widened the gap by 0.17 eV. DD-RSH-CAM's share of exact exchange falls from 100% at short range to 21% at long range, which is the inverse of the crystal's electronic permittivity, and is half way between at 0.3 Å. Where a band edge is made of d levels whose shell isn't full, DD-RSH-CAM's gap can be far too wide: by 1 to 3 eV in the monoxides from MnO to NiO (Liu et al., 2020, J. Phys.: Condens. Matter 32, 015502). In our tests it is 0.7 eV too wide in TiO₂, whose shell is empty, and in LiCoO₂, whose cobalt has no moment, it is 6.5 eV where HSE06 gives 4.2.", "At each structure's end our DFT code searched for a lower electronic state, with the net spin free. The atoms were held in that search, so it can miss a state that is lower only once they have moved. For the states that count it found none more than 0.03 eV lower.", "With r²SCAN, VASP also relaxed the states that are stable or nearly so in a larger supercell, of 144 atoms whose images lie 12.5 Å apart, and corrected them likewise. That changed their energies by −0.03 eV at +3, −0.03 eV at +2, −0.02 eV at +1, −0.01 eV at 0 and +0.04 eV at −1. DD-RSH-CAM wasn't run in that cell, and its energies at those charges are given the same changes. Any other charge takes the change of the nearest one that was repeated.", "As the Fermi level rises through the gap, the defect's charge goes from +3 to +2, then +1, then −1. (+3/+2) lies 0.73 eV above the valence-band top and 5.60 eV below the conduction-band bottom. (+2/+1) lies 3.89 eV above the valence-band top and 2.44 eV below the conduction-band bottom. (+1/−1) lies 5.40 eV above the valence-band top and 0.92 eV below the conduction-band bottom. It takes more than one electron at once (negative U), and there the charge 0 lies 0.11 eV higher.", "Counting from the valence-band top, the study from r²SCAN's energies, in HSE06's gap of 5.2 eV, has (+3/+2) at 1.12 eV; (+2/+1) at 2.37 eV; (+1/−1) at 4.50 eV. That puts (+3/+2) 4.09 eV, (+2/+1) 2.84 eV and (+1/−1) 0.70 eV below HSE06's conduction-band bottom.", "At a charge of +1, it has 3 O at 1.93 to 2.00 Å. At a charge of +2, with one unpaired electron and 76% of the atoms' spin on one Cu, it has 4 O at 1.88 to 1.93 Å. At a charge of +3, it has 4 O at 1.79 Å. At a charge of −1, it has 3 O at 1.95 to 2.34 Å.", "The defect's own relaxation in DD-RSH-CAM gained 0.20 eV at +3, 0.08 eV at +2, 0.04 eV at +1, 0.03 eV at 0 and 0.06 eV at −1.", "At a charge of +1 the defect can capture a hole from the valence-band top, which frees 3.89 eV. The atoms then move, by 9.1 amu^½ Å in mass-weighted distance, and give 1.95 eV to phonons, so the emission peaks at 1.94 eV. Of that relaxation, 0.35 eV is the correction for the cell's size, mostly for the ions' polarisation beyond it. The motion and its forces are only those within the cell. By the forces that set off that motion, the phonons' mean energy is 47 meV. That makes the band 0.71 eV wide at half its height in the cold, and 0.84 eV at 300 K. The two states' parabolas cross 0.48 eV up, which is the classical barrier to capture without light. Any error in DD-RSH-CAM's gap passes into these energies. Stiff modes rule the phonons' mean energy, and far softer ones the atoms' motion, so that Huang–Rhys factor can't be trusted. This isn't the light of a transition within Cu's own d or f shells, which wasn't calculated. This hybrid's light, as it's calculated here, wasn't checked against measurement.", "Where Cu has a partly filled d or f shell, its levels are less sure, since its starting structures and spins come from semilocal functionals, and a hybrid too can misplace such a shell."]}, "run_times": ["HSE06 single point, with a search for lower states, in our DFT code (72 atoms): 295 s on 8 vCPUs (AMD EPYC).", "HSE06 relaxation, with a search for lower states, in our DFT code (72 atoms): 188 s on 8 vCPUs (AMD EPYC).", "HSE06 band edges of the host in our DFT code (12 atoms): 12 s on 16 vCPUs (AMD EPYC).", "HSE06 relaxation of the host's own cell in our DFT code (12 atoms): 41 s on 8 vCPUs (AMD EPYC).", "HSE06 band edges of the host in our DFT code (12 atoms): 31 s on 8 vCPUs (Intel Xeon).", "HSE06 relaxation, with a search for lower states, in our DFT code, 5 runs (73 atoms): 16 to 25 s each on one H200.", "DD-RSH-CAM single point, with a search for lower states, in our DFT code (72 atoms): 439 s on 8 vCPUs (AMD EPYC).", "DD-RSH-CAM relaxation, with a search for lower states, in our DFT code (72 atoms): 479 s on 8 vCPUs (AMD EPYC).", "DD-RSH-CAM band edges of the host in our DFT code (12 atoms): 20 s on 16 vCPUs (AMD EPYC).", "DD-RSH-CAM relaxation of the host's own cell in our DFT code (12 atoms): 230 s on 8 vCPUs (Intel Xeon).", "DD-RSH-CAM band edges of the host in our DFT code (12 atoms): 51 s on 8 vCPUs (AMD EPYC).", "DD-RSH-CAM relaxation, with a search for lower states, in our DFT code, 5 runs (73 atoms): 26 to 47 s each on one H200.", "HSE06 single point, with a search for lower states, in our DFT code (73 atoms): 10 s on one H200.", "DD-RSH-CAM single point, with a search for lower states, in our DFT code (73 atoms): 28 s on one H200.", "HSE06 single point of a reference in our DFT code (1 atoms): 38 s on 8 vCPUs (AMD EPYC).", "r²SCAN single point, with a search for lower states, in our DFT code, 5 runs (72 to 73 atoms): 36 to 108 s each on 8 vCPUs (AMD EPYC).", "r²SCAN single point of a reference in our DFT code (1 atoms): 4 s on 8 vCPUs (AMD EPYC).", "G₀W₀ of the host in our DFT code (12 atoms): 22 s on 16 vCPUs (AMD EPYC).", "G₀W₀ of a doped supercell in our DFT code, 3 runs (73 atoms): 55 to 59 s each on 16 vCPUs (AMD EPYC)."]}